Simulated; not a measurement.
{"formula": "CuCoOS", "space_group": "P2_1/m", "property": "magnetic moments under pressure", "method": {"name": "r²SCAN, from cells of slightly less and more volume with the shape and atoms relaxed, at 0 K", "program": "dft", "known_error": "In our tests of r²SCAN on three strongly magnetic metals, the net moment's fall with pressure was within 12% of the measured one in two of them, but three times too small in YFe₂, and in 29 crystals whose d ln m/d ln V was 1 or more, another meta-GGA found no magnetic order in half, and typically differed by a factor of two in the rest."}, "notes": ["The remaining notes are on the crystal's structure and ground state.", "Without a U, r²SCAN can turn an insulating sulfide or selenide with moments into a metal, as r²SCAN did GaV₄S₈ in our tests, though most such metals had no gap in HSE06 either.", "r²SCAN can give a metal moments that are too large, or that the real one lacks, and can choose the wrong order."], "caution": "Some of these results are doubtful; see the notes after them.", "structure": {"cell": {"a": 3.708, "b": 3.568, "c": 8.789, "beta": 90.17}, "sites": [["Cu", "2e", 0.245, 0.25, 0.4366], ["Co", "2e", 0.1246, 0.25, 0.9027], ["O", "2e", 0.7469, 0.25, 0.4822], ["S", "2e", 0.2835, 0.25, 0.1522]], "relaxed_in": "r²SCAN", "starting_structure": "a calculated one from the Open Quantum Materials Database"}, "values": {"log_moment_slope_with_log_volume": 0.13, "hydrostatic_bulk_modulus_GPa": 40.7}, "ground_state": {"method": "r²SCAN", "program": "dft", "energy_above_hull_meV_per_atom": 468, "magnetic_order": "antiferromagnetic"}, "notes_on_the_results": {"notes": ["With 2% less and more volume (steps of 0.02 in ln V), and the shape and atoms relaxed, in the same magnetic order, the pressure changes by +0.85 and −0.78 GPa, which is a bulk modulus of 40.7 GPa. Each 1% of volume changes a by 0.18%, b by 0.33% and c by 0.49%, and the angles too.", "The integral of the spin density's size, which is 0.85 μB per atom, changes by −0.21% when squeezed and by +0.32% when stretched, so d ln m/d ln V is 0.13.", "Its elastic constants didn't settle whether the structure is mechanically stable, and these results are for it with its symmetry kept.", "The remaining notes are on the crystal's structure and ground state.", "The crystal's relaxation began in space group P4/nmm with 8 atoms in the primitive cell, and didn't keep that symmetry."]}, "run_times": {"this_property": ["r²SCAN relaxation in a fixed cell, 9 runs (16 atoms, 400 k-points, spin-polarised): from 1.8 min (4 steps) to 2.8 min (5 steps) on 16 vCPUs (AMD EPYC), summing to 20 min."]}}